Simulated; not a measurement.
{"formula": "CuNbN2", "space_group": "R-3m", "property": "band gap", "method": {"name": "HSE06, without phonons or spin–orbit coupling, but for the values that name the coupling", "program": "dft", "known_error": "In our tests on nine compounds of Cu with an early transition metal, HSE06 was usually too wide, by 0.3 eV on average, and in two such oxides of Ag it was within 0.25."}, "notes": ["Coordinates of k are in the reciprocal axes of the conventional cell."], "structure": {"cell": {"a": 3.145, "c": 17.35}, "sites": [["Cu", "3a", 0, 0, 0], ["Nb", "3b", 0, 0, 0.5], ["N", "6c", 0, 0, 0.1058]], "relaxed_in": "r²SCAN", "starting_structure": "a calculated one from the Materials Cloud three-dimensional crystals database, as copied in the data set Massive Atomic Diversity"}, "values": {"band_gap_eV": 1.16, "gap_type": "indirect", "valence_top_at": "zone-boundary point k = (0, 0, 1.5)", "conduction_bottom_at": "zone-boundary point k = (0.5, 0, 0.5)", "least_direct_gap_eV": 1.46, "least_direct_gap_at": "zone-boundary point k = (0.5, 0, 0.5)", "band_gap_with_spin_orbit_eV": 1.12}, "measured": ["Measured: optical gap 1.3 eV (optical absorption onset)."], "ground_state": {"method": "r²SCAN", "program": "dft", "energy_above_hull_meV_per_atom": 137, "band_gap_eV": 0.46, "magnetic_order": "none"}, "notes_on_the_results": {"notes": ["The gap with spin–orbit coupling is HSE06's, less the 0.04 eV that the coupling takes from the gap in r²SCAN on this structure."]}, "run_times": {"this_property": ["HSE06 single point with band energies (4 atoms, 432 k-points, bands at 4 k-points): 8 s on 16 vCPUs (AMD EPYC).", "r²SCAN+SOC single point with band energies (4 atoms, 338 k-points, with a search for the band edges over many further k-points): 11 s on 4 vCPUs (AMD EPYC).", "Together these used 2.9 vCPU-minutes.", "Of these, the runs added for a study of the band edges with spin–orbit coupling (methods run: r²SCAN+SOC) used 44 vCPU-seconds.", "A calculation may also rest on runs that weren't added for it."]}}